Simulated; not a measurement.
{"material": "an amorphous solid of 65.0% SiO₂, 5.0% B₂O₃, 17.6% K₂O, 7.5% CaO, 4.9% MgO by moles", "nominal_atomic_percent": {"B": 3.36, "Ca": 2.52, "K": 11.83, "Mg": 1.65, "O": 58.8, "Si": 21.84}, "how_its_cells_were_made": "The learned potential PET-MAD-S 1.6 cooled 6 melts of about 101 atoms (starting temperature 3700 to 4400 K) at 100 to 120 K/ps, with its pressure corrected to DFT's, to 45% of their starting temperature, and then to 300 K in a few ps. VASP, in r²SCAN+rVV10 without spin, then relaxed each glass's atoms and volume at 0 K. Springs kept the hot anions from pairing. So fast a quench leaves more disorder than a real glass has, and the composition may really crystallise or unmix.", "caution": "Some of these results are doubtful; see the notes after them.", "cell": "Number 6 of 6. One cell's values scatter about the glass's.", "atoms_in_the_cell": {"B": 3, "Ca": 2, "K": 13, "Mg": 2, "O": 59, "Si": 22}, "structure": {"method": "A learned potential's quench, last relaxed in r²SCAN+rVV10 by our DFT code.", "cubic_cell_side_angstrom": 11.692, "positions_angstrom": {"B": [[8.88, 9.36, 11.55], [2.19, 3.26, 5.25], [3.48, 10.09, 9.15]], "Ca": [[10.85, 9.64, 2.59], [8.56, 6.82, 1.78]], "K": [[2.43, 4.61, 2.57], [2.92, 9.01, 0.43], [6.2, 11.44, 10.67], [6.68, 1.38, 6.1], [6.3, 3.91, 0.15], [5.02, 9.31, 6.47], [4.7, 1.01, 2.58], [6.72, 7.64, 9.9], [8.12, 2.76, 3.25], [10.4, 2.37, 7.27], [0.9, 4.34, 9.97], [4.48, 1.64, 8.85], [2.04, 7.14, 8.57]], "Mg": [[10.86, 0.61, 4.26], [5.26, 5.2, 8.61]], "O": [[10.47, 4.27, 11.5], [4.29, 5.9, 1.25], [9.68, 9.06, 6.11], [2.88, 2.37, 6.02], [1.31, 7.11, 3.47], [2.22, 1.87, 10.46], [2.83, 0.22, 4.45], [2.5, 4.58, 5.23], [7.3, 4.86, 5.21], [3.72, 5.36, 7.49], [11.51, 3.38, 2.18], [9.28, 5.7, 6.72], [5.97, 3.56, 9.19], [10.93, 7.4, 7.81], [2.18, 1.78, 1.37], [4.58, 9.41, 9.21], [9.89, 0.14, 6.01], [10.39, 2.51, 4.48], [9.89, 5.62, 9.32], [4.75, 5.74, 10.39], [11.46, 0.54, 2.26], [0.46, 8.16, 5.66], [8.26, 5.85, 11.4], [7.02, 0.46, 3.42], [9.24, 10.6, 3.85], [10.36, 7.53, 3.25], [1.22, 2.84, 4.36], [9.23, 4.74, 2.13], [5.56, 3.46, 3.68], [2.0, 10.9, 2.28], [4.69, 8.1, 2.76], [11.44, 5.09, 4.15], [2.3, 6.54, 11.17], [11.58, 5.87, 1.64], [11.64, 9.89, 7.56], [8.19, 9.73, 10.59], [4.82, 5.72, 5.0], [2.45, 9.87, 8.2], [8.47, 3.5, 10.02], [7.93, 3.57, 7.4], [3.0, 4.04, 0.03], [9.51, 8.95, 0.89], [7.52, 10.47, 5.48], [6.99, 9.44, 3.05], [2.54, 9.28, 4.39], [0.79, 0.09, 9.12], [6.37, 5.91, 2.95], [0.35, 10.69, 4.33], [7.35, 1.35, 8.74], [1.58, 0.19, 6.68], [6.75, 5.99, 7.63], [6.37, 7.76, 1.13], [5.18, 10.31, 1.18], [4.3, 0.22, 6.69], [0.02, 4.82, 7.61], [4.58, 1.87, 0.09], [3.14, 11.11, 10.11], [2.83, 7.11, 5.76], [1.05, 11.53, 0.02]], "Si": [[7.76, 5.1, 6.78], [9.18, 10.5, 5.59], [7.41, 2.92, 8.87], [1.88, 10.71, 3.91], [11.47, 3.48, 3.84], [1.19, 10.84, 7.84], [1.17, 0.47, 1.54], [3.55, 5.63, 11.42], [9.19, 4.86, 10.57], [2.99, 0.72, 6.0], [5.98, 4.87, 4.24], [3.52, 5.63, 5.96], [1.79, 7.9, 4.81], [7.55, 10.75, 3.82], [10.5, 5.79, 7.81], [3.11, 2.4, 0.1], [11.08, 8.6, 6.77], [10.62, 4.53, 1.4], [5.36, 6.79, 2.04], [1.79, 0.3, 10.36], [11.5, 6.43, 3.19], [5.78, 9.14, 1.98]]}}, "density": {"method": "The volume that VASP's r²SCAN+rVV10 gave after the learned potential's quench.", "known_error": "It was 4% from the measured density (root mean square) in 45 oxide glasses and dense films.", "g_per_cm3": 2.32}, "thermal_conductivity": {"method": "Calculated by the harmonic theory of Allen and Feldman, in r²SCAN+rVV10 without spin, by our plane-wave PAW DFT code. That relaxed the cell's atoms again at its volume, to 0.003 eV/Å, and found its force constants by perturbation theory, at 500 eV and Γ. They were interpolated to 4×4×4 wavevectors, with the long-ranged forces of the Born charges. A mode's diffusivity sums its couplings to the others by the heat flux, and we gave that sum's delta function a Gaussian's standard deviation of 1.2 meV, which is four spacings of the lower half of the modes. The modes have Bose–Einstein statistics, and the structure is frozen at every temperature. Anharmonicity, the long free paths of sound waves, any electrons' heat and a film's interfaces are left out.", "known_error": "It usually reads low, and it failed its check on films. For about 55 bulk oxide glasses at room temperature, it gave a median 0.8 of the measured value, and 0.65 to 1.1 for eight in ten. About a quarter of those were measured as diffusivities, which we multiplied by our own heat capacities. For 19 oxide and nitride films the median was 0.8 too, but that range was 0.5 to 1.6, and it predicted the changes between one laboratory's films no better than assuming none. In–Zn and In–Ga–Zn oxides read 0.45 to 0.75, and no oxide of Hf or Zr could be checked. Other temperatures are nearly unchecked, and the cold values can be much lower still, as Si₃N₄'s was at 100 K.", "at_300_k_w_per_m_k": 0.619, "along_x_y_and_z_at_300_k_w_per_m_k": [0.55, 0.645, 0.661], "by_temperature_w_per_m_k": {"100 K": 0.372, "150 K": 0.472, "200 K": 0.538, "250 K": 0.584, "300 K": 0.619, "400 K": 0.665, "500 K": 0.695, "600 K": 0.714}}, "dielectric_response": {"method": "Perturbation theory in r²SCAN+rVV10 by our DFT code, on a shifted 2×2×2 mesh, with the ions' part from the harmonic modes at Γ. One soft mode can dominate that part in a cell.", "known_error": "These weren't themselves checked against measurements. In 356 oxide cells both constants were a median 2% above those of a method in VASP, whose static constant erred by about 25% against measured oxides. That one was 1.6 to 1.8 times too high for five of nine films with much La or Zr, and only 0.4 to 0.6 of the four highest measured constants, those of Nb₂O₅, SrTa₂O₆, LaLuO₃ and a bismuth borate.", "electronic_dielectric_constant": 2.24, "static_dielectric_constant": 5.88, "mean_born_charges_e": {"B": 1.85, "Ca": 2.28, "K": 1.16, "Mg": 1.88, "O": -1.59, "Si": 2.96}}, "notes_on_the_results": {"caution": ["In this cell, as last relaxed in r²SCAN+rVV10 by our DFT code, boron has only two neighbours within 2 Å at 1 of 3 sites. The learned potential's fast quench often leaves such atoms, which a real glass needn't have. In r²SCAN+rVV10, cells with them typically have a harmonic mode at 1,800 to 2,100 cm⁻¹, which cells without them lack."]}, "run_times": ["r²SCAN+rVV10 relaxation, perturbation theory with a field and Allen–Feldman sums in our DFT code (101 atoms): 551 s on 16 vCPUs (AMD EPYC)."]}